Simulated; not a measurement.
{"formula": "Co4Rh", "space_group": "I4/m", "property": "optical response and colour of a metal", "method": {"name": "r²SCAN", "program": "dft", "known_error": "In our tests on 21 metals, its reflectance near 633 nm missed the measured one by 4 percentage points in the median, but by 19 to 28 in copper, TiN and AuAl₂, and in an earlier test by 38 in VN."}, "notes": ["The spectrum is that of independent particles, without local fields or spin–orbit coupling. The free electrons' damping isn't calculated, but taken as 0.1 eV. The transitions between bands are smeared by 0.1 eV, and their lifetimes, which would smooth peaks and dips, are left out.", "A reflectance is a flat surface's at normal incidence, and the colour is that of its mirror reflection in daylight. They and ε are means over polarisations. The film is free-standing and has that mean ε, and the sunlight is AM1.5G. The sphere is far smaller than the wavelength, and a value for a range is a mean over photon energy.", "These are the figures of the magnetic order that is given, and can change much with that order. The plasma energy and colour can be far off if the moments are false.", "The lowest plasmon is taken as the first energy at which ε₁ rises through zero with an ε₂ under 2, or under 5 if that zero is sharp.", "The remaining notes are on the crystal's structure and ground state.", "r²SCAN puts the magnetic metals Cr, Fe and Co too low in energy beside many of their compounds, so one that has been made can seem unstable, most of all where that element is among its competing phases.", "r²SCAN can give a metal moments that are too large, or that the real one lacks, and can choose the wrong order."], "caution": "The crystal's structure or ground state is in some doubt; see the notes after the results.", "structure": {"cell": {"a": 5.705, "c": 3.578}, "sites": [["Co", "8h", 0.1953, 0.4019, 0], ["Rh", "2a", 0, 0, 0]], "relaxed_in": "r²SCAN", "starting_structure": "a calculated one from the Alexandria database"}, "values": {"unscreened_plasma_energy_of_free_electrons_eV": 6.64, "polarisation_of_plasmon_and_onset": "none, as they are those of the mean ε", "lowest_plasmon_eV": null, "interband_onset_eV": null, "reflectance_percent": {"450 nm": 61, "550 nm": 63, "633 nm": 63, "650 nm": 63}, "permittivity_at_633_nm": {"ε1": -7.4, "ε2": 24}, "interband_ε2": {"0.5 eV": 67, "0.75 eV": 38, "1 eV": 29, "1.25 eV": 29, "1.5 eV": 27, "2 eV": 24, "3 eV": 18, "5 eV": 5.3}, "plasmonic_quality_−ε1/ε2_at_633_nm": 0.31, "colour_CIELAB": {"L*": 83, "a*": 0, "b*": 1, "C*": 1}, "sunlight_absorbed_by_an_opaque_piece_percent": 30, "daylight_through_a_10_nm_film_percent": 18, "width_of_hyperbolic_range_eV": 0.0, "absorption_of_a_small_sphere_in_water_um2_per_um3": {"400 to 700 nm": 12, "700 to 1350 nm": 4.0}, "mean_interband_ε2_from_800_to_2500_nm": 34}, "ground_state": {"method": "r²SCAN", "program": "dft", "energy_above_hull_meV_per_atom": 25, "magnetic_order": "ferromagnetic"}, "notes_on_the_results": {"notes": ["The free electrons' plasma energy is 6.64 eV (6.6 across c and 6.7 along c). The mean ε₁ first rises through zero at 10.82 eV, but with an ε₂ of 2.0 that is too damped to count as a plasmon. With such a loss a zero counts only if its width is under a fifth of its energy, and this one's width is 4.32 eV. The mean ε has no plasmon up to 24 eV.", "The mean ε₂ of the transitions between bands is already over 1 at 0.3 eV, the lowest energy that is looked at, so no onset is given.", "At 633 nm, depending on the polarisation, it reflects 62% across c and 64% along c, a contrast of 2 points.", "The absorption of a small sphere of it in water has no strong, clear peak between 0.5 and 5 eV, but rises to 96 μm² per μm³ by 5 eV. The sphere's plasmon needs ε₁ near −3.5 and a small ε₂.", "The remaining notes are on the crystal's structure and ground state.", "The ground state leaves out spin–orbit coupling, which is strong on Rh, and can change or remove the moments, and with them the order and any gap."]}, "run_times": {"this_property": ["r²SCAN single point with independent-particle optics (5 atoms, 1,440 k-points, 45 empty bands, spin-polarised): 42 min on 4 vCPUs (AMD EPYC)."]}}